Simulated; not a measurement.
{"material": "amorphous Fe₆₈B₁₆Si₁₆", "nominal_atomic_percent": {"B": 16.0, "Fe": 68.0, "Si": 16.0}, "how_its_cells_were_made": "The learned potential PET-OMat-S 1.0 cooled 4 melts of about 100 atoms (starting temperature 2300 to 2600 K) at 62 to 73 K/ps, with its pressure corrected to DFT's, to 45% of their starting temperature, and then to 300 K in a few ps. VASP, in r²SCAN at one k-point, with collinear spin from a ferromagnetic start, then relaxed each glass's atoms and volume at 0 K. So fast a quench leaves more disorder than a real glass has, and the composition may really crystallise or unmix.", "cell": "Number 3 of 4. One cell's values scatter about the glass's.", "atoms_in_the_cell": {"B": 16, "Fe": 68, "Si": 16}, "structure": {"method": "A learned potential's quench, relaxed in r²SCAN by VASP.", "cubic_cell_side_angstrom": 10.263, "positions_angstrom": {"B": [[1.84, 9.61, 2.52], [4.39, 4.46, 3.88], [7.35, 1.11, 5.59], [1.78, 3.14, 3.23], [5.33, 4.42, 2.52], [4.07, 4.93, 10.01], [9.65, 3.16, 1.16], [6.61, 5.12, 6.73], [2.34, 2.01, 8.18], [1.24, 0.58, 1.43], [0.02, 7.73, 5.43], [0.66, 0.31, 3.79], [1.61, 7.31, 4.72], [8.72, 3.66, 4.97], [9.42, 0.77, 9.0], [6.82, 3.72, 2.41]], "Fe": [[3.96, 0.69, 8.94], [2.37, 0.24, 7.07], [8.51, 5.49, 5.94], [7.12, 7.85, 0.56], [9.39, 1.64, 5.28], [5.19, 8.75, 9.32], [1.31, 3.86, 8.49], [5.71, 3.77, 0.53], [6.09, 0.07, 0.81], [5.22, 4.54, 8.19], [2.53, 1.28, 2.92], [9.22, 7.69, 7.24], [7.51, 1.52, 9.48], [1.4, 2.65, 0.89], [0.15, 9.81, 5.78], [6.6, 4.59, 4.45], [1.14, 6.76, 8.89], [8.41, 0.24, 7.16], [0.18, 8.53, 3.39], [6.34, 7.04, 5.75], [3.41, 3.07, 9.59], [3.05, 5.51, 8.13], [5.52, 6.28, 9.95], [10.21, 2.12, 2.9], [9.31, 7.4, 9.81], [6.73, 8.49, 3.07], [3.87, 2.51, 7.03], [5.21, 2.28, 2.97], [1.7, 8.1, 6.83], [3.27, 3.04, 4.59], [8.22, 8.77, 5.2], [1.53, 1.68, 5.21], [4.37, 10.03, 2.77], [5.6, 2.46, 5.42], [5.06, 6.47, 3.75], [9.09, 6.75, 1.9], [2.88, 7.77, 2.92], [0.01, 6.2, 3.97], [2.33, 9.39, 4.63], [8.03, 9.44, 9.31], [8.77, 0.2, 3.43], [7.56, 2.36, 3.89], [7.5, 4.11, 8.72], [4.6, 4.88, 5.9], [9.56, 0.94, 0.75], [8.75, 4.35, 2.83], [7.51, 2.97, 6.64], [0.21, 9.35, 8.37], [5.93, 0.67, 7.17], [3.97, 5.79, 1.71], [0.77, 4.57, 2.23], [7.26, 6.62, 8.31], [0.83, 5.96, 6.38], [2.47, 5.42, 3.97], [0.47, 3.95, 4.63], [9.98, 4.92, 0.16], [9.57, 2.83, 9.25], [1.44, 0.83, 9.56], [3.21, 9.59, 0.8], [1.2, 6.78, 1.49], [4.03, 0.73, 5.13], [3.38, 3.58, 1.98], [6.61, 5.95, 2.06], [9.89, 3.58, 6.77], [3.16, 7.19, 0.02], [0.82, 8.92, 0.6], [4.29, 9.09, 6.9], [3.47, 7.01, 5.63]], "Si": [[6.34, 0.38, 3.9], [2.07, 4.96, 0.19], [4.83, 8.68, 4.64], [4.98, 7.97, 1.49], [7.79, 5.55, 0.22], [7.86, 6.6, 3.95], [7.77, 2.17, 1.53], [5.59, 2.41, 8.74], [2.57, 8.93, 8.88], [0.34, 1.45, 7.41], [2.21, 4.13, 6.28], [9.52, 5.43, 8.19], [4.05, 1.54, 0.97], [4.9, 6.89, 7.65], [6.82, 8.73, 7.33], [8.76, 9.12, 1.53]]}}, "density": {"method": "The volume that VASP's r²SCAN gave after the learned potential's quench.", "known_error": "Against 31 measured amorphous metals it was 3% high on average, and its root-mean-square error in a change was 9%.", "g_per_cm3": 6.79}}